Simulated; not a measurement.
{"formula": "C10H15Cl", "space_group": "P-1", "property": "relaxed structure and formation energy", "method": {"name": "r²SCAN+rVV10", "program": "dft", "known_error": "On molecular and organic crystals with hydrogen in our tests, none with a Hubbard U, it put 14 formation energies 0.1 eV per atom below their measured enthalpies, and made volumes 5% too small, on average. Its competing phases and elements may have used any of our builds. Put on one zero, their energies agreed within 0.13 meV per atom in nine of ten, but about one magnetic run in fifty ended in another state."}, "notes": ["A learned potential took the relaxation's first steps, and DFT finished it. No distortion of lower symmetry was looked for, except any that an order of spins or orbitals brings, so the crystal may be unstable against one.", "The hull is built from a list of measured and predicted phases of these elements, in the same method. Most of those were relaxed by a learned potential and then loosely by DFT, which in a few left the potential's cell as it was.", "The formation energy leaves out zero-point energy, which matters with so much hydrogen.", "The cohesive energy is relative to free atoms, and not to free molecules.", "An organic compound can lie far above the hull and still keep, since its bonds change only over high barriers.", "The groups are judged by their atoms' distances, and leave out bonds to metals.", "A label such as C1 counts that element's sites, in the structure's order.", "The formation energy is relative to graphite, H₂ molecules and Cl₂ molecules.", "Our list of phases has no other structure of this formula, so none was compared.", "In a crystal of molecules, the gap in r²SCAN+rVV10 was typically 35 to 45% narrower than by G₀W₀ in our tests."], "values": {"formation_energy_eV_per_atom": -0.17, "energy_above_hull_meV_per_atom": 52, "cohesive_energy_eV_per_atom": 4.53, "band_gap_eV": 5.56, "gap_is_direct": false, "least_direct_gap_eV": 5.71, "density_g_per_cm3": 1.38, "volume_Å3_per_atom": 7.9, "magnetic_order": "none", "covalent_groups_of_non_metals_per_formula_unit": {"C10H15Cl": 1}, "dimensions_of_bonding": 0, "is_polar": false, "nearest_neighbours_Å": {"C–H": 1.09, "C–Cl": 1.83}, "neighbours": {"C1": "1 H at 1.09 Å, 2 C at 1.52 and 1.53 Å (C–C–C 111°) and 1 Cl at 1.83 Å", "C2, C5, C6 and C10": "1 H at 1.09 to 1.10 Å and 3 C at 1.52 to 1.54 Å", "C3, C4, C7, C8 and C9": "2 H at 1.09 to 1.10 Å (107 to 108° apart) and 2 C at 1.53 to 1.54 Å (C–C–C 109 to 110°)", "H1, H2, H3, H4, H5, H6, H7, H8, H9, H10, H11, H12, H13, H14 and H15": "1 C at 1.09 to 1.10 Å", "Cl": "1 C at 1.83 Å"}, "lowest_mixture_of_other_formulas": [{"formula": "CH4", "space_group": "I-43m", "share_of_atoms": 0.673, "formation_energy_eV_per_atom": -0.258, "structure_is_from": "the Materials Project"}, {"formula": "C", "share_of_atoms": 0.25}, {"formula": "HCl", "space_group": "Cmc2_1", "share_of_atoms": 0.077, "formation_energy_eV_per_atom": -0.632, "structure_is_from": "the Materials Project"}], "energy_above_that_mixture_meV_per_atom": 52}, "structure": {"cell": {"a": 6.336, "b": 6.672, "c": 10.753, "alpha": 90.53, "beta": 91.86, "gamma": 115.23}, "sites": [["C", "2i", 0.005, 0.1077, 0.3374], ["C", "2i", 0.0037, 0.0823, 0.1962], ["C", "2i", 0.0627, 0.5024, 0.316], ["C", "2i", 0.0853, 0.7626, 0.8674], ["C", "2i", 0.0687, 0.4781, 0.1744], ["C", "2i", 0.1517, 0.3472, 0.38], ["C", "2i", 0.2576, 0.1457, 0.1606], ["C", "2i", 0.3205, 0.5407, 0.1379], ["C", "2i", 0.4035, 0.4068, 0.3434], ["C", "2i", 0.4113, 0.3863, 0.2018], ["H", "2i", 0.0028, 0.5879, 0.1292], ["H", "2i", 0.0807, 0.7807, 0.9684], ["H", "2i", 0.0677, -0.0028, 0.3835], ["H", "2i", 0.1067, 0.0906, 0.8317], ["H", "2i", 0.1152, 0.5362, 0.6569], ["H", "2i", 0.1459, 0.3607, 0.4811], ["H", "2i", 0.1738, 0.6735, 0.3469], ["H", "2i", 0.2674, 0.8097, 0.8454], ["H", "2i", 0.2622, 0.1254, 0.0596], ["H", "2i", 0.3276, 0.5268, 0.0366], ["H", "2i", 0.3232, 0.0345, 0.2045], ["H", "2i", 0.4084, 0.5683, 0.8237], ["H", "2i", 0.4319, 0.7134, 0.1659], ["H", "2i", 0.4851, 0.4239, 0.6241], ["H", "2i", 0.4681, 0.2966, 0.3889], ["Cl", "2i", 0.2931, 0.9842, 0.609]], "relaxed_in": "r²SCAN+rVV10", "before_relaxation": {"source": "a measured one from the Crystallography Open Database", "space_group": "P-1", "cell": {"a": 6.468, "b": 6.707, "c": 11.012, "alpha": 91.02, "beta": 90.85, "gamma": 115.24}, "sites": [["C", "2i", 0.0151, 0.1192, 0.3421], ["C", "2i", 0.0184, 0.0868, 0.203], ["C", "2i", 0.0712, 0.5133, 0.3102], ["C", "2i", 0.0724, 0.7649, 0.8637], ["C", "2i", 0.0768, 0.479, 0.1717], ["C", "2i", 0.1617, 0.3644, 0.3766], ["C", "2i", 0.267, 0.15, 0.165], ["C", "2i", 0.3251, 0.5408, 0.1345], ["C", "2i", 0.4105, 0.4281, 0.3389], ["C", "2i", 0.4174, 0.3935, 0.2005], ["H", "2i", 0.0107, 0.5846, 0.1244], ["H", "2i", 0.0702, 0.7907, 0.963], ["H", "2i", 0.0859, 0.0161, 0.388], ["H", "2i", 0.0879, 0.0881, 0.8221], ["H", "2i", 0.1043, 0.5226, 0.6621], ["H", "2i", 0.1581, 0.3886, 0.4759], ["H", "2i", 0.1768, 0.6879, 0.3363], ["H", "2i", 0.2526, 0.8099, 0.8418], ["H", "2i", 0.2726, 0.1233, 0.066], ["H", "2i", 0.333, 0.5214, 0.0351], ["H", "2i", 0.3346, 0.0423, 0.2087], ["H", "2i", 0.4046, 0.562, 0.8262], ["H", "2i", 0.4336, 0.7164, 0.157], ["H", "2i", 0.4803, 0.3981, 0.6347], ["H", "2i", 0.4824, 0.3286, 0.3877], ["Cl", "2i", 0.2713, 0.9721, 0.6057]]}}, "measured": ["Measured at 100 K: a = 6.468 Å, b = 6.707 Å, c = 11.012 Å, α = 91.02°, β = 90.85° and γ = 115.24° (Negrier et al., The journal of physical chemistry. B, 2014; COD 1517496). The relaxed volume is 4.9% smaller. In the measured cell, the relaxed fractional coordinates put every atom but H within 0.14 Å of its measured place, and every H within 0.21 Å. A measured place of H is often rough, above all where it was found with X-rays, which hardly see H and put it too near the atom that it is bonded to."], "notes_on_the_results": {"notes": ["The strongest bonds, judged by their lengths, form separate C₁₀H₁₅Cl groups, and the shortest contact between those is H–H at 2.11 Å. Between atoms other than H it is Cl–Cl at 3.51 Å.", "No moments survive from a start with parallel spins.", "The band gap is indirect, from the zone-boundary point k = (0.5, 0, −0.5) to Γ. The least direct gap lies at the zone-boundary point k = (0.5, 0, −0.5). Here k is in the reciprocal axes of the conventional cell."]}, "run_times": {"relaxation_and_ground_state": ["The learned potential PET-MAD, first guess at the structure, which DFT may not use (52 atoms): 41 s on 4 vCPUs (AMD EPYC).", "r²SCAN+rVV10 single point (52 atoms, 24 k-points, spin-polarised): 18 s on 16 vCPUs (Intel Xeon).", "r²SCAN+rVV10 relaxation, 2 runs (52 atoms): 25 s (24 k-points, 11 steps) and 28 s (108 k-points, 2 steps) on 16 vCPUs (Intel Xeon).", "r²SCAN+rVV10 single point with band energies, 3 runs (52 atoms, 32 k-points): from 10 s (bands at 52 k-points) to 24 s (bands at 87 k-points) on 16 vCPUs, summing to 45 s.", "Together these used 34 vCPU-minutes."]}}